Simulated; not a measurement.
{"formula": "ScPdSi", "space_group": "P-62m", "property": "relaxed structure and formation energy", "method": {"name": "r²SCAN", "program": "dft", "known_error": "On alloys and other crystals with few anions or none in our tests, it missed measured formation enthalpies by 0.05 eV per atom and volumes by 1.5% on average. Its competing phases and elements may have used any of our builds. Put on one zero, their energies agreed within 0.13 meV per atom in nine of ten, but about one magnetic run in fifty ended in another state."}, "notes": ["A learned potential took the relaxation's first steps, and DFT finished it. No distortion of lower symmetry was looked for, except any that an order of spins or orbitals brings, so the crystal may be unstable against one.", "The hull is built from a list of measured and predicted phases of these elements, in the same method. Most of those were relaxed by a learned potential and then loosely by DFT, which in a few left the potential's cell as it was.", "In our tests the cohesive energies of 22 transition metals missed by 0.4 eV per atom on average, and a compound carries its elements' errors in proportion.", "The states at the Fermi level are averaged over about 0.1 eV.", "A label such as Si1 counts that element's sites, in the structure's order.", "The formation energy is relative to hcp Sc (ferromagnetic in r²SCAN, unlike the real metal; the moments lower that metal by about 40 meV per Sc atom), fcc Pd (ferromagnetic in r²SCAN, unlike the real metal; the moments lower that metal by about 10 meV per Pd atom) and diamond Si."], "caution": "Some of these results are doubtful; see the notes after them.", "structure": {"cell": {"a": 6.572, "c": 3.934}, "sites": [["Sc", "3f", 0.4259, 0, 0], ["Pd", "3g", 0.7515, 0, 0.5], ["Si", "1a", 0, 0, 0], ["Si", "2d", "1/3", "2/3", 0.5]], "relaxed_in": "r²SCAN", "before_relaxation": {"source": "a calculated one from the Alexandria database", "space_group": "P-62m", "cell": {"a": 6.593, "c": 3.957}, "sites": [["Sc", "3f", 0.4254, 0, 0], ["Pd", "3g", 0.7511, 0, 0.5], ["Si", "1a", 0, 0, 0], ["Si", "2d", "1/3", "2/3", 0.5]]}}, "values": {"formation_energy_eV_per_atom": -1.005, "energy_above_hull_meV_per_atom": 0, "cohesive_energy_eV_per_atom": 5.27, "band_gap_eV": 0.0, "states_at_fermi_level_per_eV_per_atom": 0.54, "unenhanced_sommerfeld_coefficient_mJ_per_K2_per_mol_of_atoms": 1.26, "density_g_per_cm3": 6.08, "volume_Å3_per_atom": 16.35, "magnetic_order": "none", "dimensions_of_bonding": 3, "is_polar": false, "nearest_neighbours_Å": {"Pd–Si": 2.52, "Sc–Si": 2.78}, "neighbours": {"Sc": "5 Si (4 at 2.78 and 1 at 2.80 Å), 6 Pd (2 at 2.91 and 4 at 3.13 Å) and 4 Sc at 3.39 Å", "Pd": "4 Si (2 at 2.52 and 2 at 2.56 Å), 2 Pd at 2.83 Å and 6 Sc (2 at 2.91 and 4 at 3.13 Å)", "Si1": "6 Pd at 2.56 Å and 3 Sc at 2.80 Å", "Si2": "3 Pd at 2.52 Å and 6 Sc at 2.78 Å"}, "shortest_distances_of_other_pairs_Å": {"Si–Si": 3.79}, "lowest_mixture_of_other_formulas": [{"formula": "Sc5Pd4Si6", "space_group": "Immm", "share_of_atoms": 0.682, "formation_energy_eV_per_atom": -0.992}, {"formula": "Sc2Pd3Si2", "space_group": "Pbam", "share_of_atoms": 0.212, "formation_energy_eV_per_atom": -0.981, "structure_is_by_analogy": true}, {"formula": "Sc3Pd4", "space_group": "R-3", "share_of_atoms": 0.106, "formation_energy_eV_per_atom": -0.918, "structure_is_by_analogy": true}], "energy_above_that_mixture_meV_per_atom": -23}, "measured": ["Measured on ScPdSi (Pnma): Sommerfeld coefficient 1.63 mJ/(K² mol of atoms) (from 1.9 to 6 K, from the heat capacity, on a polycrystal).", "Measured on ScPdSi (Pnma): band gap 0 eV (a metal, no gap)."], "notes_on_the_results": {"notes": ["Another structure of this formula, one built by analogy with a form of YPdSi, in space group Pmmn, lies 5 meV per atom below the crystal, which counts as a tie, and has nearly the same volume.", "Another structure of this formula, one from the Materials Project in space group Pnma, lies 1 meV per atom below the crystal, which counts as a tie, and has nearly the same volume.", "The relaxed crystal is itself among the listed phases, one built by analogy with a form of ScPdGe.", "No lower state came from starting with parallel or opposed spins."]}, "run_times": {"relaxation_and_ground_state": ["The learned potential PET-MAD, first guess at the structure, which DFT may not use (9 atoms): 12 s on 4 vCPUs (AMD EPYC).", "r²SCAN single point, 11 runs: from 6 s (9 atoms, 324 k-points, light settings) to 34 s (18 atoms, 135 k-points, spin-polarised, light settings) on 4 vCPUs (AMD EPYC), summing to 2.5 min.", "r²SCAN single point, 3 runs (18 atoms, spin-polarised, light settings): from 15 s (162 k-points) to 19 s (180 k-points) on 16 vCPUs (AMD EPYC), summing to 52 s.", "r²SCAN relaxation (9 atoms, 360 k-points, 5 steps): 19 s on 4 vCPUs (AMD EPYC).", "r²SCAN relaxation (9 atoms, 832 k-points, 4 steps): 10 s on 16 vCPUs (AMD EPYC).", "r²SCAN single point with band energies (9 atoms, 360 k-points, bands at 144 k-points): 15 s on 4 vCPUs (AMD EPYC).", "Together these used 30 vCPU-minutes."]}}